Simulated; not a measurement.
{"formula": "LiTlSiF6", "space_group": "P312", "property": "orbital make-up of the electronic states", "method": {"name": "r²SCAN, with Löwdin's projections of the states", "program": "our DFT code", "known_error": "In our tests on 61 crystals, our DFT code and VASP agreed within 0.05 eV on a centre and 1 point on a share nine times in ten, but another choice of orbitals often changes a share by 10 to 60% of itself, and typically moves a centre by 0.1 eV, or by 0.3 for an early metal's d and 0.7 for a metal's p."}, "notes": ["Our DFT code projects the states on free atoms' orbitals, made orthogonal by Löwdin's method, and our own script averages over energy, so counts and shares are approximate.", "A shell's centre is the mean energy of the middle 80% of its filled states, over all its element's atoms, and its marks are the means around their 10% and 90% points. Its count includes its share of the bonds, so a formally empty shell has one too.", "What a shell has below the lowest energy that is counted, as in the 2s bands of N, O and F, is left out, so its count can be short.", "Energies are from the valence-band top, and states are counted down to −12 eV, or −17 for Tl 6s. A shell may have gaps between its marks, so its centre is a mean and needn't be a level. Weight in a distant band can pull a mark far out, and the centre too.", "The shares of the highest filled and the lowest empty state are means over any states that are degenerate with them. Those within 0.3 eV can differ, since a flatter band nearby can outweigh that state.", "The rest of the states lies in shells that aren't named, such as most elements' outer s, or in no orbital, as between the atoms. Most metals' empty p shells aren't projected on, so their neighbours' counts and shares take in part of that weight.", "These states are calculated without spin–orbit coupling, which would split Tl 6p.", "The remaining notes are on the crystal's structure and ground state.", "Without spin–orbit coupling, the gap in r²SCAN of a halide of Tl or Pb is typically about 10% too narrow.", "With spin–orbit coupling a gap in r²SCAN is usually too narrow, so it needn't be nearer the real one than the gap without."], "structure": {"cell": {"a": 5.007, "c": 6.041}, "sites": [["Li", "1a", 0, 0, 0], ["Tl", "1d", "1/3", "2/3", 0.5], ["Si", "1e", "2/3", "1/3", 0], ["F", "6l", 0.3805, 0.0649, 0.8387]], "relaxed_in": "r²SCAN", "starting_structure": "a calculated one from the Alexandria database"}, "values": {"filled_shells": {"Tl 6s": {"electrons_per_atom": 1.9, "centre_eV": -1.19, "lower_mark_eV": -4.3, "upper_mark_eV": -0.2}, "Tl 6p": {"electrons_per_atom": 0.3, "centre_eV": -3.45, "lower_mark_eV": -5.7, "upper_mark_eV": -2.0}, "Si 3p": {"electrons_per_atom": 0.7, "centre_eV": -5.21, "lower_mark_eV": -5.4, "upper_mark_eV": -4.0}, "F 2p": {"electrons_per_atom": 5.7, "centre_eV": -3.12, "lower_mark_eV": -5.5, "upper_mark_eV": -1.5}}, "shares_within_0.3_eV_of_the_valence_band_top_percent": {"Tl 6s": 61, "F 2p": 37, "the rest": 2}, "shares_within_0.3_eV_of_the_conduction_band_bottom_percent": {"Tl 6p": 88, "F 2p": 5, "the rest": 7}, "shares_of_the_highest_filled_state_percent": {"Tl 6s": 60, "F 2p": 38, "the rest": 1}, "shares_of_the_lowest_empty_state_percent": {"Tl 6p": 88, "F 2p": 4, "the rest": 8}}, "ground_state": {"method": "r²SCAN", "program": "our DFT code", "energy_above_hull_meV_per_atom": 19, "magnetic_order": "none"}, "run_times": {"this_property": ["Our DFT code, r²SCAN single point with density of states (9 atoms, 144 k-points, 1,521-point k-mesh for the density of states): 16 s on 16 vCPUs (Intel Xeon)."]}}